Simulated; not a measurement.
{"formula": "Cu7Si2", "space_group": "P-3m1", "property": "electric field gradients and quadrupole couplings", "method": {"name": "r²SCAN", "program": "dft", "known_error": "In our tests on 74 crystals, 83 quadrupole couplings of various elements lay typically 10% from the measured ones, and within 25% four times in five, though small ones can be far off."}, "notes": ["The gradients are for atoms at rest. Vzz is the tensor's principal value of largest size. A coupling is the size of eQVzz/h, for the isotope's tabulated quadrupole moment Q (Stone, IAEA, INDC(NDS)-0833, 2021). A site's number counts its element's sites in the structure's order."], "caution": "Some of these results are doubtful; see the notes after them.", "values": {"sites": {"Cu1": {"Vzz_1e21_V_per_m2": -0.83, "asymmetry": 0.0, "Vzz_axis": "along c (towards a neighbouring Cu)", "isotope": "63Cu", "quadrupole_coupling_size_MHz": 4.4, "highest_NQR_line_MHz": 2.2}, "Cu2": {"Vzz_1e21_V_per_m2": -2.16, "asymmetry": 0.0, "Vzz_axis": "along c (towards a neighbouring Cu)", "isotope": "63Cu", "quadrupole_coupling_size_MHz": 11.5, "highest_NQR_line_MHz": 5.75}, "Cu3": {"Vzz_1e21_V_per_m2": 0.17, "asymmetry": 0.0, "Vzz_axis": "along c (along its bonds to Cu and Si)", "isotope": "63Cu", "quadrupole_coupling_size_MHz": 0.899, "highest_NQR_line_MHz": 0.449}, "Cu4": {"Vzz_1e21_V_per_m2": 2.2, "asymmetry": 0.0, "Vzz_axis": "along c (along its bonds to Cu and Si)", "isotope": "63Cu", "quadrupole_coupling_size_MHz": 11.7, "highest_NQR_line_MHz": 5.85}, "Si": {"Vzz_1e21_V_per_m2": 0.25, "asymmetry": 0.0}}}, "structure": {"cell": {"a": 4.033, "c": 7.442}, "sites": [["Cu", "1a", 0, 0, 0], ["Cu", "2c", 0, 0, 0.3296], ["Cu", "2d", "1/3", "2/3", 0.1172], ["Cu", "2d", "1/3", "2/3", 0.4562], ["Si", "2d", "1/3", "2/3", 0.7785]], "relaxed_in": "r²SCAN", "starting_structure": "a calculated one from the Alexandria database"}, "ground_state": {"method": "r²SCAN", "program": "dft", "energy_above_hull_meV_per_atom": 57, "magnetic_order": "none"}, "notes_on_the_results": {"notes": ["At Cu3, a coarser mesh of k-points changes the gradient by 15%.", "At Cu4, a coarser mesh of k-points changes the gradient by 7%.", "By Löwdin's projections, Cu1's d orbitals hold 9.78 electrons, and dxy + dx²−y² − (dxz + dyz)/2 − dz² is 0.00, with z along the axis of Vzz; Cu2's d orbitals hold 9.75 electrons, and dxy + dx²−y² − (dxz + dyz)/2 − dz² is −0.04, with z along the axis of Vzz; Cu4's d orbitals hold 9.77 electrons, and dxy + dx²−y² − (dxz + dyz)/2 − dz² is +0.04, with z along the axis of Vzz. These counts move charge from anions to cations, so they compare only between sites with like neighbours, and to about 0.03 electron. A positive imbalance makes Vzz more positive, but uneven p orbitals, which aren't counted, often outweigh it.", "At Si, a coarser mesh of k-points may change the gradient by up to a quarter, or by 0.04 × 10²¹ V/m² where it is small."]}, "run_times": {"this_property": ["r²SCAN single point with electric field gradients, 2 runs (9 atoms): 14 s (2,187 k-points) and 22 s (4,400 k-points) on 16 vCPUs (AMD EPYC).", "r²SCAN single point (9 atoms, 1,029 k-points): 35 s on 4 vCPUs (Intel Xeon).", "Together these used 12 vCPU-minutes."]}}